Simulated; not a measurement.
{"formula": "K2AgUCl8", "space_group": "P2/m", "property": "Bader charges", "method": {"name": "r²SCAN+U (U = 1 eV on uranium), with Bader's analysis of the density", "program": "our DFT code", "known_error": "In our tests on over 100 crystals, our DFT code's and VASP's mean charges of an element differed by 0.01 e in the median, and by about 0.3 e at most, in perchlorates, where our DFT code's match a calculation with all the electrons."}, "notes": ["Sites are numbered by element in the order of the structure's list, and are given only where an element's atoms differ by 0.05 e or more.", "A Bader charge is not an oxidation state: in a salt it's usually smaller, and in an alloy it also counts how the atoms share the space.", "Our own script averages the atoms' charges, and gives any maximum of the density on a bond between two like atoms of a non-metal or metalloid to those atoms.", "The values leave out spin–orbit coupling.", "The remaining notes are on the crystal's structure and ground state.", "The ground state's moments on uranium are the spins alone, without the orbital moments that spin–orbit coupling brings. The real moments on uranium, and their order, may be quite different, or they may vanish.", "In our tests on UO₂, CeO₂ and CeF₃, the gap in r²SCAN+U was about 1 to 3 eV too narrow (against the measured gaps in Chen and Kaltsoyannis, J. Phys. Chem. C 126, 11426, 2022; Lukens et al., Chemical Science, 2023; and Itoh et al., Journal of Luminescence, 2009).", "With spin–orbit coupling a gap in r²SCAN+U is usually too narrow, so it needn't be nearer the real one than the gap without.", "r²SCAN+U can choose the wrong magnetic order, or give one to a crystal that really has none."], "caution": "The crystal's structure or ground state is in some doubt; see the notes after the results.", "values": {"mean_charges_e": {"K": 0.88, "Ag": 0.56, "U": 2.55, "Cl": -0.61}, "charges_of_unlike_sites_e": {"Cl1": -0.7, "Cl2": -0.61, "Cl3": -0.56}, "mean_basin_volumes_Å3": {"K": 22.5, "Ag": 26.6, "U": 17.4, "Cl": 35.6}}, "structure": {"cell": {"a": 6.415, "b": 9.634, "c": 6.638, "beta": 96.1}, "sites": [["K", "2i", 0, 0.2303, 0], ["Ag", "1g", 0.5, 0, 0.5], ["U", "1h", 0.5, 0.5, 0.5], ["Cl", "2m", 0.2539, 0, 0.2099], ["Cl", "2n", 0.262, 0.5, 0.1649], ["Cl", "4o", 0.2781, 0.3112, 0.6331]], "relaxed_in": "r²SCAN+U (U = 1 eV on uranium)", "starting_structure": "a calculated one from the Alexandria database"}, "ground_state": {"method": "r²SCAN+U", "program": "our DFT code", "energy_above_hull_meV_per_atom": 46, "magnetic_order": "ferromagnetic", "kind_of_order_is_decided_in_this_method": false}, "notes_on_the_results": {"notes": ["The basins leave out 8% of the cell, where the density is under 0.001 electrons per bohr³.", "The remaining notes are on the crystal's structure and ground state.", "The magnetic order is undecided, since the lowest states are too close to rank with confidence."]}, "run_times": {"this_property": ["Our DFT code, r²SCAN+U single point with Bader charges (12 atoms, 96 k-points, spin-polarised): 27 s on 16 vCPUs (Intel Xeon)."]}}